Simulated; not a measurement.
{"formula": "CeScSi3", "space_group": "Cmcm", "property": "relaxed structure and formation energy", "method": {"name": "r²SCAN", "program": "dft", "known_error": "On alloys and other crystals with few anions or none in our tests, it missed measured formation enthalpies by 0.05 eV per atom and volumes by 1.5% on average. Its competing phases and elements may have used any of our builds. Put on one zero, their energies agreed within 0.13 meV per atom in nine of ten, but about one magnetic run in fifty ended in another state."}, "notes": ["A learned potential took the relaxation's first steps, and DFT finished it. No distortion of lower symmetry was looked for, except any that an order of spins or orbitals brings, so the crystal may be unstable against one.", "The hull is built from a list of measured and predicted phases of these elements, in the same method. Most of those were relaxed by a learned potential and then loosely by DFT, which in a few left the potential's cell as it was.", "In our tests the cohesive energies of 22 transition metals missed by 0.4 eV per atom on average, and a compound carries its elements' errors in proportion.", "The states at the Fermi level are averaged over about 0.1 eV.", "A label such as Si1 counts that element's sites, in the structure's order.", "The formation energy is relative to fcc Ce, hcp Sc (ferromagnetic in r²SCAN, unlike the real metal; the moments lower that metal by about 40 meV per Sc atom) and diamond Si.", "Our list of phases has no other structure of this formula, so none was compared.", "r²SCAN leaves the 4f electron of trivalent Ce at the Fermi level, which can make an insulator a metal. A partly filled 4f shell has several states in r²SCAN, and a calculation can end in one that is up to 0.1 eV per atom above the lowest.", "r²SCAN can give a metal moments that are too large, or that the real one lacks, and can choose the wrong order.", "The moment on Ce is the spin alone, without the orbital moment, which opposes the spin and is usually larger."], "caution": "Some of these results are doubtful; see the notes after them.", "values": {"formation_energy_eV_per_atom": -0.731, "energy_above_hull_meV_per_atom": 23, "cohesive_energy_eV_per_atom": 5.13, "band_gap_eV": 0.0, "states_at_fermi_level_per_eV_per_atom": 0.67, "unenhanced_sommerfeld_coefficient_mJ_per_K2_per_mol_of_atoms": 1.58, "density_g_per_cm3": 4.63, "volume_Å3_per_atom": 19.34, "magnetic_order": "antiferromagnetic", "kind_of_order_is_decided_in_this_method": true, "net_moment_μB_per_formula_unit": 0.0, "dimensions_of_bonding": 3, "is_polar": false, "nearest_neighbours_Å": {"Si–Si": 2.32, "Sc–Si": 2.73, "Ce–Si": 3.05}, "neighbours": {"Ce": "12 Si at 3.05 to 3.36 Å, 2 Sc at 3.69 Å and 2 Ce at 3.88 Å", "Sc": "7 Si (1 at 2.73, 2 at 2.82 and 4 at 2.87 Å), 4 Sc at 3.61 Å and 2 Ce at 3.69 Å", "Si1": "3 Si (1 at 2.36 and 2 at 2.41 Å), 2 Sc at 2.82 Å and 4 Ce at 3.08 Å", "Si2": "3 Si (2 at 2.32 and 1 at 2.36 Å) and 6 Ce (4 at 3.05 and 2 at 3.18 Å)", "Si3": "2 Si at 2.41 Å (107° apart), 5 Sc (1 at 2.73 and 4 at 2.87 Å) and 2 Ce at 3.36 Å"}, "lowest_mixture_of_other_formulas": [{"formula": "CeSi2", "space_group": "I4_1/amd", "share_of_atoms": 0.6, "formation_energy_eV_per_atom": -0.676, "structure_is_from": "the Materials Project"}, {"formula": "ScSi", "space_group": "Cmcm", "share_of_atoms": 0.4, "formation_energy_eV_per_atom": -0.87, "structure_is_from": "the Materials Project"}], "energy_above_that_mixture_meV_per_atom": 23}, "structure": {"cell": {"a": 4.127, "b": 24.176, "c": 3.876}, "sites": [["Ce", "4c", 0, 0.0735, 0.25], ["Sc", "4c", 0, 0.7964, 0.25], ["Si", "4c", 0, 0.3759, 0.25], ["Si", "4c", 0, 0.4736, 0.25], ["Si", "4c", 0, 0.6834, 0.25]], "relaxed_in": "r²SCAN", "before_relaxation": {"source": "a calculated one from the Alexandria database", "space_group": "Cmcm", "cell": {"a": 4.103, "b": 24.026, "c": 3.888}, "sites": [["Ce", "4c", 0, 0.0735, 0.25], ["Sc", "4c", 0, 0.7965, 0.25], ["Si", "4c", 0, 0.3766, 0.25], ["Si", "4c", 0, 0.4739, 0.25], ["Si", "4c", 0, 0.6828, 0.25]]}}, "notes_on_the_results": {"notes": ["The relaxed crystal is itself among the listed phases, one from Alexandria.", "In its magnetic order, a distortion strains the crystal by up to 0.3%, which is averaged out in the structure that is given."]}, "run_times": {"relaxation_and_ground_state": ["The learned potential PET-MAD, first guess at the structure, which DFT may not use (10 atoms): 18 s on 4 vCPUs (Intel Xeon).", "r²SCAN single point, 4 runs (10 atoms): from 11 s (240 k-points, light settings) to 62 s (240 k-points, spin-polarised, light settings) on 4 vCPUs (Intel Xeon), summing to 2.2 min.", "r²SCAN single point, 10 runs (spin-polarised): from 26 s (20 atoms, 120 k-points, light settings) to 1.7 min (40 atoms, 60 k-points, light settings) on 16 vCPUs (Intel Xeon), summing to 6.9 min.", "r²SCAN relaxation (10 atoms, 196 k-points, spin-polarised, 6 steps): 44 s on 4 vCPUs (AMD EPYC 9R45).", "r²SCAN relaxation (20 atoms, 288 k-points, spin-polarised, 5 steps): 66 s on 16 vCPUs (Intel Xeon).", "r²SCAN single point (10 atoms, 240 k-points, spin-polarised, light settings): 5.1 min on 4 vCPUs (Intel Xeon).", "r²SCAN single point (20 atoms, 120 k-points, spin-polarised, light settings): 83 s on 16 vCPUs (AMD EPYC).", "r²SCAN single point with band energies (20 atoms, 288 k-points, bands at 180 k-points, spin-polarised): 1.9 min on 16 vCPUs (Intel Xeon).", "Together these used 3.6 vCPU-hours."]}}